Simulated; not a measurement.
{"formula": "SrSn3Se4", "space_group": "Cmmm", "property": "surface energy and work function", "of": {"face": "(0 1 0)", "termination": "half a plane of Sn2Se2, with SrSnSe2 at 3.05 Å beneath it as cut"}, "method": {"name": "r²SCAN+rVV10 on a slab", "program": "dft", "known_error": "In our r²SCAN tests, work functions were 0.2 eV too low on average and up to 0.7 (37 faces of 16 crystals), and five elements' mean surface energies within 21% of measurement; compounds' are untested."}, "notes": ["The surface stress is rough: in our test on one face of a metal, it went from 0.8 to 1.9 N/m with the mesh and the thickness.", "The cut leaves half of one plane on each side, and a face that ends in a whole plane can have very different values.", "The cut breaks 21.7 Sn–Se (3.01 to 3.04 Å) bonds per nm², for the two new faces together.", "The slab is bare and stoichiometric. A learned potential (PET-OMat) chose its cut and starting positions, from which r²SCAN+rVV10 relaxed it, with its middle held. A reconstruction may have been missed, and no other thickness was tried.", "The values leave out spin–orbit coupling.", "The remaining notes are on the crystal's structure and ground state.", "The ground state's two gaps alone don't show whether spin–orbit coupling has inverted the bands."], "caution": "Some of these results are doubtful; see the notes after them.", "values": {"surface_energy_J_per_m2": 0.39, "work_function_eV": null, "tensile_surface_stress_averaged_over_directions_N_per_m": 0.4, "outer_atoms_move_out_from_slab_middle_A": {"Sn": -0.45, "Se": -0.06}}, "structure": {"cell": {"a": 8.596, "b": 12.148, "c": 4.289}, "sites": [["Sr", "2a", 0, 0, 0], ["Sn", "2b", 0.5, 0, 0], ["Sn", "4f", 0.25, 0.25, 0.5], ["Se", "4h", 0.2542, 0, 0.5], ["Se", "4i", 0, 0.2523, 0]], "relaxed_in": "r²SCAN+rVV10", "starting_structure": "a calculated one from the Alexandria database", "slab": {"atoms": 24, "thickness_A": 18.2, "surface_cell": {"a": 4.29, "b": 8.6, "gamma": 90.0}}}, "ground_state": {"method": "r²SCAN+rVV10", "program": "dft", "energy_above_hull_meV_per_atom": 63, "magnetic_order": "none"}, "notes_on_the_results": {"notes": ["The crystal has next to no gap, but the slab has one of 0.30 eV, and its Fermi level is taken at the middle of that. So its levels are unreliable, and aren't given as values.", "The atoms of so soft a crystal can stay where the learned potential left them, with forces under the limit, so the outer atoms' moves are unsure.", "Another cut of this face gives 0.36 J/m², as the mean of its two sides.", "The remaining notes are on the crystal's structure and ground state.", "Another structure of this formula, one from OQMD in space group Pm, lies 32 meV per atom below the crystal.", "The ground state's bands, in r²SCAN+rVV10, touch or overlap only slightly, and that functional can close a real gap."]}, "run_times": {"this_property": ["The learned potential PET-OMat, first guess at the structure, which DFT may not use (8 atoms): 13 s on 4 vCPUs (AMD EPYC).", "The learned potential PET-OMat, screening and relaxations of candidate slabs, 3 runs (at most 112 atoms): from 21 s (1 face) to 2.0 min (13 faces) on 16 vCPUs (Intel Xeon), summing to 2.8 min.", "r²SCAN+rVV10 relaxation in a fixed cell, 4 runs (cell with vacuum): from 25 s (24 atoms, 45 k-points, 5 steps) to 87 s (32 atoms, 25 k-points, 5 steps) on 16 vCPUs, summing to 3.3 min.", "r²SCAN+rVV10 single point, 7 runs: from 12 s (8 atoms, 1,078 k-points) to 90 s (24 atoms, 91 k-points, cell with vacuum) on 16 vCPUs, summing to 4.7 min.", "r²SCAN+rVV10 single point with band energies, 3 runs (cell with vacuum): from 49 s (32 atoms, 49 k-points, bands at 13 k-points) to 72 s (32 atoms, 56 k-points, bands at 16 k-points) on 16 vCPUs (AMD EPYC), summing to 3.0 min.", "Together these used 3.7 vCPU-hours.", "These runs were for 4 cuts of its faces together."]}}